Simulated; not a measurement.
{"formula": "Sn3Te2Se", "space_group": "P-3m1", "property": "surface energy and work function", "of": {"face": "(1 0 -1 0)", "termination": "Sn (out of SnTe), with Te (out of SnTe) at 1.27 Å and SnSe at 2.54 Å beneath it as cut"}, "method": {"name": "r²SCAN+rVV10 on a slab", "program": "dft", "known_error": "In our r²SCAN tests, work functions were 0.2 eV too low on average and up to 0.7 (37 faces of 16 crystals), and five elements' mean surface energies within 21% of measurement; compounds' are untested."}, "notes": ["The surface stress is rough: in our test on one face of a metal, it went from 0.8 to 1.9 N/m with the mesh and the thickness.", "The cut isn't flat, but goes round some atoms.", "The cut breaks 8.5 Sn–Se (3.02 Å) and 8.5 Sn–Te (3.15 Å) bonds per nm², for the two new faces together.", "The slab is bare and stoichiometric. A learned potential (PET-OMat) chose its cut and starting positions, from which r²SCAN+rVV10 relaxed it. A reconstruction may have been missed, and no other thickness was tried.", "The values leave out spin–orbit coupling.", "The remaining notes are on the crystal's structure and ground state.", "The ground state's two gaps alone don't show whether spin–orbit coupling has inverted the bands."], "caution": "Some of these results are doubtful; see the notes after them.", "values": {"surface_energy_J_per_m2": 0.39, "work_function_eV": null, "tensile_surface_stress_averaged_over_directions_N_per_m": 0.1, "outer_atoms_move_out_from_slab_middle_A": {"Sn": -0.43}}, "structure": {"cell": {"a": 4.398, "c": 10.709}, "sites": [["Sn", "1a", 0, 0, 0], ["Sn", "2d", "1/3", "2/3", 0.3481], ["Te", "2d", "1/3", "2/3", 0.826], ["Se", "1b", 0, 0, 0.5]], "relaxed_in": "r²SCAN+rVV10", "starting_structure": "a calculated one from the Materials Project", "slab": {"atoms": 24, "thickness_A": 15.2, "surface_cell": {"a": 4.4, "b": 10.71, "gamma": 90.0}}}, "ground_state": {"method": "r²SCAN+rVV10", "program": "dft", "energy_above_hull_meV_per_atom": 19, "magnetic_order": "none"}, "notes_on_the_results": {"notes": ["The crystal has next to no gap, but the slab has one of 0.57 eV, and its Fermi level is taken at the middle of that. So its levels are unreliable, and aren't given as values.", "The atoms of so soft a crystal can stay where the learned potential left them, with forces under the limit, so the outer atoms' moves are unsure.", "Another cut of this face gives 0.4 J/m².", "The remaining notes are on the crystal's structure and ground state.", "The ground state's bands, in r²SCAN+rVV10, touch or overlap only slightly, and that functional can close a real gap."]}, "run_times": {"this_property": ["The learned potential PET-OMat, first guess at the structure, which DFT may not use (6 atoms): 7 s on 4 vCPUs (AMD EPYC).", "The learned potential PET-OMat, screening and relaxations of candidate slabs, 3 runs (at most 128 atoms): from 32 s (1 face) to 5.0 min (14 faces) on 16 vCPUs (AMD EPYC), summing to 6.2 min.", "r²SCAN+rVV10 relaxation in a fixed cell, 5 runs (cell with vacuum): from 15 s (12 atoms, 45 k-points, 6 steps) to 99 s (48 atoms, 20 k-points, 5 steps) on 16 vCPUs (Intel Xeon), summing to 4.7 min.", "r²SCAN+rVV10 single point, 8 runs: from 25 s (12 atoms, 104 k-points, cell with vacuum) to 1.9 min (48 atoms, 42 k-points, cell with vacuum) on 16 vCPUs (Intel Xeon), summing to 8.3 min.", "r²SCAN+rVV10 single point (6 atoms, 1,365 k-points): 53 s on 4 vCPUs (Intel Xeon 6975P-C).", "r²SCAN+rVV10 single point with band energies, 5 runs (cell with vacuum): from 20 s (12 atoms, 104 k-points, bands at 26 k-points) to 3.1 min (48 atoms, 42 k-points, bands at 14 k-points) on 16 vCPUs (Intel Xeon), summing to 6.7 min.", "Together these used 7.0 vCPU-hours.", "These runs were for 5 cuts of its faces together."]}}